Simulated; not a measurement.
{"formula": "GaSnO2", "space_group": "R-3m", "property": "optical response and colour of a metal", "method": {"name": "r²SCAN", "program": "dft", "known_error": "In our tests on 21 metals, its reflectance near 633 nm missed the measured one by 4 percentage points in the median, but by 19 to 28 in copper, TiN and AuAl₂, and in an earlier test by 38 in VN."}, "notes": ["The spectrum is that of independent particles, without local fields or spin–orbit coupling. The free electrons' damping isn't calculated, but taken as 0.1 eV. The transitions between bands are smeared by 0.1 eV, and their lifetimes, which would smooth peaks and dips, are left out.", "The lowest plasmon is taken as the first energy at which ε₁ rises through zero with an ε₂ under 2, or under 5 if that zero is sharp. The strongest peak of energy loss can lie far higher. Over 8 eV ε₁ often grazes zero, so the plasmon can be many eV wide, and another zero could have counted. Its energy hasn't been tested against measurement."], "structure": {"cell": {"a": 3.046, "c": 19.797}, "sites": [["Ga", "3a", 0, 0, 0], ["Sn", "3b", 0, 0, 0.5], ["O", "6c", 0, 0, 0.3836]], "relaxed_in": "r²SCAN", "starting_structure": "a calculated one from the Alexandria database"}, "values": {"unscreened_plasma_energy_of_free_electrons_eV": 6.68, "least_unscreened_plasma_energy_over_polarisations_eV": 1.6, "polarisation_of_plasmon_and_onset": "across c", "lowest_plasmon_eV": 12.8, "interband_onset_eV": null, "reflectance_percent": {"450 nm": 64, "550 nm": 69, "633 nm": 69, "650 nm": 69}, "permittivity_at_633_nm": {"ε1": -7.5, "ε2": 1.2}, "interband_ε2": {"0.5 eV": 13, "0.75 eV": 5.0, "1 eV": 2.0, "1.25 eV": 1.2, "1.5 eV": 1.0, "2 eV": 0.59, "3 eV": 1.5, "5 eV": 3.3}, "plasmonic_quality_−ε1/ε2_at_633_nm": 6.1, "colour_CIELAB": {"L*": 86, "a*": -2, "b*": 5, "C*": 5}, "sunlight_absorbed_by_an_opaque_piece_percent": 34, "daylight_through_a_10_nm_film_percent": 63, "width_of_hyperbolic_range_eV": 2.34, "absorption_of_a_small_sphere_in_water_um2_per_um3": {"400 to 700 nm": 45, "700 to 1350 nm": 0.82}, "mean_interband_ε2_from_800_to_2500_nm": 3.7}, "ground_state": {"method": "r²SCAN", "program": "dft", "energy_above_hull_meV_per_atom": 131, "magnetic_order": "none"}, "notes_on_the_results": {"notes": ["A reflectance is a flat surface's at normal incidence, and the colour is that of its mirror reflection in daylight. They and ε are means over polarisations. The film is free-standing, and the sunlight is AM1.5G. The sphere is far smaller than the wavelength, and a value for a range is a mean over photon energy.", "The crystal is so anisotropic that the film is calculated from the whole tensor of ε, and not from its mean. The film's value is the daylight that passes through flat grains which are much wider than the wavelength, averaged over all their orientations, for unpolarised light that falls face on. A single crystal 10 nm thick would pass 37 to 77%, depending on its orientation. A film whose grains are far smaller than its thickness would pass 57%, by Bruggeman's effective medium. We haven't tested either model of the grains against a measured film, and grains of a size between them can give a value outside both.", "The free electrons' plasma energy is 6.68 eV (8.1 across c and 1.6 along c). The plasmon is given for light polarised across c, where the crystal conducts best. That polarisation's ε₁ first rises through zero at 4.69 eV, but with an ε₂ of 2.2 that is too damped to count as a plasmon. With such a loss a zero counts only if its width is under a fifth of its energy, and this one's width is 3.01 eV. The lowest zero that is sharp, or has little loss, is the plasmon at 12.80 eV. By axis, the lowest plasmons are: none under 8 eV (a zero at 4.69 eV is too damped) across c and 0.64 eV along c.", "Up to 8 eV, the mean ε₂ of the transitions between bands has a local peak of 3.7 at 6.6 eV. For light polarised across c, the ε₂ of the transitions between bands is already over 1 at 0.3 eV, the lowest energy that is looked at, so no onset is given. But it falls under 1 higher up. Counting only energies below 5 eV, it stays there longest from 1.87 eV, and that stretch ends at 2.93 eV. A clear window, in which it stays under 1 just above the plasmon, is looked for only where the plasmon lies under 5 eV.", "At 633 nm, by axis, ε is −14 + 1.7i across c and 5.9 + 0.23i along c. Depending on the polarisation, it reflects 94% across c and 17% along c, a contrast of 77 points.", "Between 0.5 and 5 eV, a small sphere of it in water absorbs with its most prominent peak at 2.81 eV, where its cross-section for each volume is 202 μm² per μm³ and ε is −3.6 + 0.99i for the polarisation that absorbs most. The sphere's plasmon needs ε₁ near −3.5 and a small ε₂.", "From 0.72 eV to 3.06 eV the crystal is hyperbolic: ε₁ is negative for one polarisation and positive for another, and in both larger in size than ε₂. The loss matters least at 2.24 eV, where ε is −9.7 + 1.1i across c and 6.4 + 0.18i along c. Its lower end is set by the positive ε₁, and just beyond it ε is 1.1 + 1.2i along c. Its upper end is set by the negative ε₁, and just beyond it ε is −1.7 + 1.8i across c."]}, "run_times": {"this_property": ["r²SCAN single point with independent-particle optics (4 atoms, 1,372 k-points, 18 empty bands): 13 min on 4 vCPUs (AMD EPYC)."]}}